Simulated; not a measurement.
{"formula": "Cs2CrIF6", "space_group": "I4/mmm", "property": "magnetic ground state among collinear orders", "method": {"name": "r²SCAN+U (U = 1 eV on Cr)", "program": "dft", "known_error": "On oxides and halides with a U in our tests, it told rightly whether a magnet has a net moment or is an antiferromagnet in 158 of 184, missed measured ordered moments by 0.3 μB on average, and gave an order to 10 of 11 that really have none. Its competing phases and elements may have used any of our builds. Put on one zero, their energies agreed within 0.13 meV per atom in nine of ten, but about one magnetic run in fifty ended in another state."}, "notes": ["The moments are spins alone, and a site's is that within a sphere whose radius is about 0.4 of its atom's shortest bond.", "The values with spin–orbit coupling rest on a further run, with no atom moved and the spins started along c. All the others leave it out.", "In our tests on five chlorides and bromides, the gap in r²SCAN with a U was up to 1.5 eV too narrow. We have tested no fluoride, whose gap may be several eV too narrow."], "caution": "Some of these results are doubtful; see the notes after them.", "values": {"magnetic_order": "ferromagnetic", "kind_of_order_is_decided_in_this_method": false, "net_moment_μB_per_formula_unit": 3.0, "magnetisation_T": 0.17, "site_moments_μB": {"Cr": 2.37}, "with_spin_orbit": {"sizes_of_spin_moments_μB": {"Cr": 2.37}, "net_spin_moment_μB_per_formula_unit": 3.0}, "without_it_on_the_same_k_points": {"sizes_of_spin_moments_μB": {"Cr": 2.37}, "net_spin_moment_μB_per_formula_unit": 3.0}, "list_of_orders": [{"order": "spins opposed in half of the Cr–Cr pairs at 6.53 Å and half at 7.20 Å", "energy_meV_per_magnetic_atom": -0.2}, {"order": "parallel spins", "energy_meV_per_magnetic_atom": 0}, {"order": "spins opposed in half of the Cr–Cr pairs at 6.53 Å and all at 7.20 Å", "energy_meV_per_magnetic_atom": 0.1}, {"order": "spins opposed in all of the Cr–Cr pairs at 6.53 Å and none at 7.20 Å", "energy_meV_per_magnetic_atom": 0.2}]}, "structure": {"cell": {"a": 7.197, "c": 8.18}, "sites": [["Cs", "4d", 0, 0.5, 0.25], ["Cr", "2a", 0, 0, 0], ["I", "2b", 0, 0, 0.5], ["F", "4e", 0, 0, 0.242], ["F", "8h", 0.1852, 0.1852, 0]], "relaxed_in": "r²SCAN+U (U = 1 eV on Cr)", "starting_structure": "a calculated one from the Alexandria database"}, "ground_state": {"method": "r²SCAN+U", "program": "dft", "energy_above_hull_meV_per_atom": 119}, "notes_on_the_results": {"notes": ["By their coarse meshes of k-points, the list's energies can be several meV off.", "The lowest orders that were compared lie within 1 meV per magnetic atom of each other, so in this method the crystal would order only below about 10 K, if at all, unless other pairs of spins couple more strongly.", "The magnetic order is undecided, since the lowest states are too close to rank with confidence. One of them has opposed spins and no net moment, and the values are for another.", "No state is clearly lower than this one, of those found from five collinear starts. The list's distances and energies, per Cr, are from rougher runs with fewer k-points, on the structure relaxed from parallel spins. With the full k-points, and relaxed only where that promised a gain, the best other state lies 0.1 meV per Cr lower. That is so slight that parallel spins are shown by convention. The gap depends on the order: in r²SCAN+U and on the same k-points, another state, with opposed spins and no net moment, has a gap that is 0.18 eV wider. The list leaves out the state without moments, which lies at +3366."]}}